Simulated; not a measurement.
{"formula": "Nb4O5", "space_group": "P4_2/nmc", "property": "core-level shift in X-ray photoemission", "of": {"line": "O 1s", "reference": "IrO₂, in space group 136"}, "method": {"name": "r²SCAN without spin–orbit coupling, with a core electron taken out of one atom in a supercell of 72 atoms, and the valence electrons relaxed (ΔSCF). Our own script subtracts the reference crystal's result", "program": "VASP 6.6.1, with our DFT code and pydefect 0.10.1 for a charged supercell's images", "known_error": "Our only tests on magnets were ten lines of Fe, Co, Ni, NiO, Co₃Sn₂S₂, CuBi₂O₄ and VN (to which r²SCAN gives moments), of which divalent Cu's lay 1.5 eV below the measured one, and the others from 0.7 below to 0.4 above, while in ionic oxides without moments most lines were about 1 eV too high."}, "notes": ["The spins were started in the crystal's antiferromagnetic order. The reference, IrO₂, is calculated with no moments allowed, so any shift includes what the moments themselves do.", "The hole leaves the supercell charged. The screening part includes a correction of +0.08 eV for its periodic images, with the electrons' permittivity of 23.3 to 32.5 that our DFT code gives in PBEsol+U.", "Counted from the valence band's top, as the known error's measurements of such crystals are too, a shift tells as much of that top as of the atom's charge. Counted from the Fermi level, as most spectra are, the line would lie higher by up to that top's real distance from the conduction band. The top is r²SCAN's, whose error differs between kinds of state, so a small shift between two crystals with unlike tops may be the functional's.", "The sites of O are numbered as the structure lists them, and a value without a site is the mean over its atoms.", "A positive shift is a higher binding energy than the reference's. The initial-state part is from the level's depth in the ground state, and the screening part is positive where the hole is screened less well than in the reference. Satellites, vibrations and surfaces are left out.", "The level's depth is from the crystal's own cell, and the screening part from two runs of the supercell with the same settings, with the hole and without. There the hole's atom is a species of its own, and the others may have softer PAW files.", "The reference was calculated at its measured structure.", "The remaining notes are on the crystal's structure and ground state.", "r²SCAN can choose the wrong magnetic order, or give one to a crystal that really has none."], "caution": "The crystal's structure or ground state is in some doubt; see the notes after the results.", "values": {"binding_energy_from_the_valence_band_top_eV": 530.49, "binding_energy_shift_eV": 0.49, "initial_state_part_eV": -0.18, "screening_part_eV": 0.67, "binding_energy_from_the_valence_band_top_by_site_eV": {"O1": 529.86, "O2": 530.65}, "binding_energy_shift_by_site_eV": {"O1": -0.14, "O2": 0.65}, "initial_state_part_by_site_eV": {"O1": -0.58, "O2": -0.08}, "screening_part_by_site_eV": {"O1": 0.45, "O2": 0.73}, "counted_from": "the valence band's top", "reference_counted_from": "the Fermi level"}, "structure": {"origin_choice": 2, "cell": {"a": 6.657, "c": 4.818}, "sites": [["Nb", "8g", 0.25, 0.046, 0.0456], ["O", "2a", 0.75, 0.25, 0.75], ["O", "8f", 0.5365, 0.4635, 0.25]], "relaxed_in": "r²SCAN", "starting_structure": "a measured one from the Crystallography Open Database"}, "ground_state": {"method": "r²SCAN", "program": "our DFT code", "energy_above_hull_meV_per_atom": 14, "magnetic_order": "antiferromagnetic"}, "notes_on_the_results": {"notes": ["The remaining notes are on the crystal's structure and ground state.", "In r²SCAN, a gap as narrow as this crystal's is often half the real one, or less."]}, "run_times": {"this_property": ["Our DFT code, PBEsol+U DFPT permittivity and Born charges with their ground state (36 atoms, 72 k-points, 360-point k-mesh for the field's response in a reduced basis, spin-polarised): 20 min on 32 vCPUs (AMD EPYC).", "pydefect, image-charge correction: 2 s on 4 vCPUs (Intel Xeon).", "Its runs, timed or not, include those on its reference."]}}